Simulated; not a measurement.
{"formula": "C4H10ClNO3", "space_group": "P2_1", "property": "effective masses", "method": {"name": "r²SCAN+rVV10 without spin–orbit coupling or phonons, as the bare bands' conductivity masses, averaged over each edge's carriers at 300 K", "program": "The DFT code and BoltzTraP2 26.3.1"}, "notes": ["A carrier's mass is the harmonic mean over directions.", "The distance to the next band is the least at one k-point, among the states within 0.1 eV of the edge.", "A density-of-states mass gives the effective density of states at 300 K, and can lie under the conductivity mass where a band isn't parabolic.", "Values are capped at 50 mₑ. A heavier mass is only rough, and the interpolation's noise can make it far too light.", "Coordinates of k are in the reciprocal axes of the conventional cell.", "The remaining notes are on the crystal's structure and ground state.", "In a crystal of molecules, the gap in r²SCAN+rVV10 was typically 35 to 45% narrower than by G₀W₀ in our tests."], "caution": "Some of these results are doubtful; see the notes after them.", "structure": {"cell": {"a": 5.193, "b": 6.337, "c": 11.38, "beta": 88.35}, "sites": [["C", "2a", 0.1765, 0, 0.2343], ["C", "2a", 0.2384, 0.1165, 0.3467], ["C", "2a", 0.2591, 0.0958, 0.5515], ["C", "2a", 0.3088, 0.7879, 0.2224], ["H", "2a", 0.0326, 0.4781, 0.7678], ["H", "2a", 0.1384, 0.2349, 0.563], ["H", "2a", 0.1237, 0.2616, 0.1282], ["H", "2a", 0.2174, 0.9781, 0.6187], ["H", "2a", 0.2531, 0.0566, 0.0558], ["H", "2a", 0.2447, 0.6855, 0.2949], ["H", "2a", 0.2523, 0.7139, 0.1399], ["H", "2a", 0.3399, 0.1958, 0.808], ["H", "2a", 0.4362, 0.2029, 0.1445], ["H", "2a", 0.4614, 0.1399, 0.5515], ["O", "2a", 0.2034, 0.995, 0.4406], ["O", "2a", 0.3073, 0.2988, 0.3483], ["O", "2a", 0.4219, 0.3246, 0.7774], ["N", "2a", 0.255, 0.139, 0.1348], ["Cl", "2a", 0.2299, 0.9122, 0.8899]], "relaxed_in": "r²SCAN+rVV10", "starting_structure": "a measured one from the Crystallography Open Database"}, "values": {"electron_mass_mₑ": 4.5, "electron_masses_by_direction_mₑ": {"along b": 3.1, "at 2° from a": 4.2, "at 2° from the normal to the ab plane": 9.4}, "electron_density_of_states_mass_mₑ": 3.0, "effective_density_of_conduction_states_at_300_K_per_cm3": 1.3e+20, "conduction_bottom_at": "Γ", "distance_to_the_next_conduction_band_eV": 0.07, "hole_mass_mₑ": 47, "hole_masses_by_direction_mₑ": {"along b": 22, "at 28° from a": "over 50", "at 5° from [10−1]": "over 50"}, "hole_density_of_states_mass_mₑ": 29, "effective_density_of_valence_states_at_300_K_per_cm3": 3.9e+21, "valence_top_at": "near k = (0.23, 0.37, −0.19)", "distance_to_the_next_valence_band_eV": 0.0}, "ground_state": {"method": "r²SCAN+rVV10", "program": "dft", "energy_above_hull_meV_per_atom": 181, "magnetic_order": "none"}, "notes_on_the_results": {"notes": ["Holes, whose edge lies at a point near k = (0.23, 0.37, −0.19): 21.5 mₑ along b, 93 at 28° from a and 140 at 5° from [10−1], with a harmonic mean of 46.6. Their density-of-states mass, with all bands and valleys, is 28.9 mₑ. At the edge's own wavevector, the next band lies 0.03 eV lower. Among the states within 0.1 eV of the edge, that vertical distance falls to zero.", "HSE06 puts the valence top at zone-boundary point k = (0.5, 0, 0), so the holes' masses may differ from these."], "on_the_method": {"known_error": "We have no test on crystals of molecules or on bands as narrow as its electrons' and holes', whose masses depend strongly on the functional, and whose real carriers often hop as small polarons."}}, "run_times": {"this_property": ["r²SCAN+rVV10 single point with band energies, 6 runs (38 atoms, 24 k-points): from 8 s (bands at 1 k-point) to 38 s (bands at 320 k-points) on 16 vCPUs (AMD EPYC), summing to 2.1 min.", "BoltzTraP2, band interpolation and Boltzmann transport (38 atoms, 9 bands, 147 irreducible k-points): 6 s on 4 vCPUs (AMD EPYC).", "Together these used 34 vCPU-minutes."]}}